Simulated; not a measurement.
{"molecule": "PhEt", "what": "The cross section and rate for the ionisation of ethylbenzene by electrons, with its polarisability, in the gas", "formula": "C8H10", "smiles": "CCc1ccccc1", "about": "Each species is calculated as one molecule in vacuum, in its lowest form found. Molecules are chosen to fill series, and some have never been made.", "series": ["The ions of the benzenes PhX, in the gas"], "method": {"structure": "The lowest form found of the neutral, a singlet, from starts that the learned potential OrbMol-v2 proposed. It was relaxed in ωB97X-D3(BJ), in PySCF.", "cross_section": "The binary-encounter-Bethe (BEB) model of Kim and Rudd (Phys. Rev. A 50, 3954), a formula with no fitted constant, on the binding and kinetic energies of Hartree–Fock orbitals from PySCF 2.15.1. Those are in def2-TZVP. The level with the largest share (100%) of the orbital that ωB97X-D3(BJ)'s ion lacks is moved to ωB97M-V's vertical ionisation energy, as is any that lies above that, and the others keep Hartree–Fock's energies, which are often too deep. The rates depend strongly on those levels, so they're rougher than the peak. It's the total over all the ions that a collision gives, but leaves out excitation followed by autoionisation. Orbitals of like energies are listed together.", "on_G₀W₀'s_levels": "The same sum, on ωB97X-D3(BJ)'s orbitals in that basis, with their binding energies from PySCF's G₀W₀ (density-fitted, by analytic continuation), and with no level moved. Each estimates a band of the photoelectron spectrum, without spin–orbit coupling, though beyond about 20 eV a real band often breaks up into satellites. Levels that DFT puts deeper than 40 eV only keep DFT's energies, and are marked so. A level's make-up is Löwdin's, in the free atoms' orbitals.", "dipole_and_polarisability": "ωB97M-V without its VV10 term, in PySCF, with all electrons in x2c-TZVPPall and diffuse functions. The polarisability is the electronic part alone, from the dipole in small static fields."}, "checks_against_measurements": ["On 13 measured peak cross sections of main-group molecules (etchants, CO2 and halides of Si, Ga, Ge and Sn), BEB on Hartree–Fock's levels is off by a mean of 1.54 Å² (20.6%), and it misses the limits that were set beforehand (20% in values, 50% in their differences, and 85% of those with the right sign). Its mean signed error is -9.8%, and its largest is 3.71 Å². Its differences between related molecules are 38% off, and 10 of the 11 that are clearly not zero have the right sign. On those 13, BEB on G₀W₀'s levels is off by 22.7%, and misses the limits too. On 7 more (alcohols, oxides of nitrogen and C2H2), which are too few to judge, the two are off by 12.5% and 20.6%, or 16.1% and 19.5% with a rough value for SiMe4.", "The rates, and the cross sections away from the peak, aren't checked.", "On 240 measured photoelectron bands up to 20 eV, of 50 small closed-shell molecules with no metal (matched in order), G₀W₀ is off by a mean of 0.24 eV (1.6%) and at most 1.0 eV, which passes the limit of 3% that was set beforehand. On 58 measured first bands of closed shells, many with heavy atoms, G₀W₀ is off by a mean of 0.15 eV (1.3%) and at most 0.5 eV, which passes the limit of 3% that was set beforehand. Radicals' aren't checked.", "On 16 measured polarisabilities (of hydrides, halides, three metallocenes and OsO4), ωB97M-V is off by a mean of 0.31 Å³ (3.6%), which passes the limit of 6% that was set beforehand, as do its trends. Its mean signed error is -2.2%, and its largest is 0.93 Å³. Its differences between related molecules are 11% off, and 23 of the 23 that are clearly not zero have the right sign."], "vertical_ionisation_energy_eV": {"ωB97M-V": 8.8, "PBE0-D3(BJ)": 8.73, "r²SCAN-D4": 8.68, "B2GP-PLYP-D3(BJ)": 8.86, "CCSD(T)": 8.96}, "Hartree–Fock_orbitals_[binding_eV,kinetic_eV,electrons]": [[8.8, 29.4, 2, "moved to the ionisation energy"], [9.1, 27.9, 2], [12.8, 38.3, 2], [12.9, 33.9, 2], [13.2, 26.6, 2], [13.5, 32.6, 2], [14.1, 30.4, 2], [14.8, 32.2, 2], [15.8, 31.7, 4], [16.1, 29.6, 2], [17.3, 33.1, 4], [18.7, 26.7, 2], [21.3, 37.1, 2], [22.4, 38.1, 2], [23.4, 36.9, 2], [26.6, 40.0, 2], [27.4, 42.1, 2], [28.8, 37.8, 2], [31.3, 38.8, 2], [305.6, 435.9, 16]], "BEB_cross_section_Å²": {"10 eV": 0.397, "12 eV": 1.15, "15 eV": 2.67, "20 eV": 6.34, "30 eV": 12.0, "50 eV": 16.9, "70 eV": 17.9, "100 eV": 17.4, "200 eV": 13.8, "500 eV": 8.07, "1000 eV": 4.89}, "its_peak": {"eV": 74, "Å²": 17.9}, "BEB_rate_coefficient_for_Maxwellian_electrons_m³_per_s": {"kT = 2 eV": {"value": 5.9e-16, "with_the_methods'_highest_and_lowest_ionisation_energies": [5.6e-16, 6.1e-16]}, "kT = 3 eV": {"value": 4.1e-15, "with_the_methods'_highest_and_lowest_ionisation_energies": [3.9e-15, 4.2e-15]}, "kT = 5 eV": {"value": 2.4e-14, "with_the_methods'_highest_and_lowest_ionisation_energies": [2.4e-14, 2.5e-14]}, "kT = 10 eV": {"value": 1.2e-13, "with_the_methods'_highest_and_lowest_ionisation_energies": [1.2e-13, 1.2e-13]}}, "on_G₀W₀'s_levels": {"G₀W₀_levels_[binding_eV,kinetic_eV,electrons,make-up]": [[8.9, 31.7, 2, "96% C 2p"], [9.1, 30.0, 2, "98% C 2p"], [11.9, 37.5, 4, "70% C 2p, 28% H 1s"], [12.3, 29.5, 2, "85% C 2p"], [12.6, 32.2, 2, "58% C 2p, 40% H 1s"], [13.1, 31.2, 2, "68% C 2p, 28% H 1s"], [13.6, 31.6, 2, "84% C 2p"], [14.4, 33.0, 4, "74% C 2p, 22% H 1s"], [14.8, 30.5, 2, "70% C 2p, 24% H 1s"], [15.7, 32.9, 4, "64% C 2p, 24% H 1s"], [17.0, 27.3, 2, "62% C 2p, 27% H 1s"], [18.9, 37.5, 2, "50% C 2p, 27% C 2s"], [19.6, 38.6, 2, "52% C 2p, 29% C 2s"], [20.7, 37.8, 2, "39% C 2s, 34% C 2p"], [23.2, 42.0, 4, "57% C 2s, 26% C 2p"], [24.7, 38.3, 2, "61% C 2s, 21% C 2p"], [26.5, 39.4, 2, "73% C 2s"], [279.6, 435.4, 16, "99% C 1s", "DFT's"]], "BEB_cross_section_Å²": {"10 eV": 0.342, "12 eV": 1.07, "15 eV": 3.16, "20 eV": 7.55, "30 eV": 14.0, "50 eV": 19.2, "70 eV": 20.1, "100 eV": 19.5, "200 eV": 15.3, "500 eV": 8.88, "1000 eV": 5.36}, "its_peak": {"eV": 72, "Å²": 20.2}, "BEB_rate_coefficient_for_Maxwellian_electrons_m³_per_s": {"kT = 2 eV": 6.2e-16, "kT = 3 eV": 4.6e-15, "kT = 5 eV": 2.8e-14, "kT = 10 eV": 1.4e-13}, "agreement": "Its first level, at 8.89 eV, is 1% above ωB97M-V's vertical ionisation energy. Its peak is 12% above that on Hartree–Fock's levels, and its rate at kT = 3 eV is 12% above theirs."}, "in_ωB97M-V": {"dipole_moment_D": 0.4, "mean_polarisability_Å³": 14.2}, "atoms_in_ωB97X-D3(BJ)_Å": "C 0.000 0.000 0.000; C 0.315 0.745 1.302; C 1.793 1.035 1.452; C 2.349 2.213 0.937; C 3.719 2.460 1.030; C 4.560 1.528 1.641; C 4.018 0.350 2.159; C 2.647 0.108 2.064; H -1.079 -0.203 -0.094; H 0.316 0.590 -0.875; H 0.535 -0.962 -0.040; H -0.248 1.692 1.331; H -0.030 0.148 2.162; H 1.695 2.950 0.458; H 4.134 3.388 0.624; H 5.634 1.720 1.716; H 4.668 -0.385 2.643; H 2.229 -0.817 2.475", "run_times": ["ωB97X-D3(BJ) relaxations of a neutral species, with its vibrations, and its single points in four functionals and with spin–orbit coupling, and its ions at that structure, its Hartree–Fock orbitals and its dipole in small fields, in PySCF (18 atoms): 505 s on 8 vCPUs (AMD EPYC).", "ωB97X-D3(BJ) single points of a neutral and its cation, with the neutral's Hartree–Fock orbitals and G0W0 levels, in PySCF (18 atoms): 62 s on 8 vCPUs (Intel Xeon)."]}